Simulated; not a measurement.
{"formula": "InMoO4", "space_group": "P-3m1", "property": "orbital make-up of the electronic states", "method": {"name": "r²SCAN+U (U = 2.7 eV on Mo), with Löwdin's projections of the states", "program": "our DFT code", "known_error": "In our tests on eleven compounds of Cr to Ni, VASP's U, which acts on other orbitals than our DFT code's, gave the d states 1 to 9 points more of the valence edge, in one made the lowest empty state another band's, and moved the d states' centre up by up to 0.4 eV and the anion's p down by up to 0.6 in the five where those were compared, while another choice of orbitals often changes a share by 10 to 60% of itself."}, "notes": ["Our DFT code projects the states on free atoms' orbitals, made orthogonal by Löwdin's method, and our own script averages over energy, so counts and shares are approximate.", "A shell's centre is the mean energy of the middle 80% of its filled states, over all its element's atoms, and its marks are the means around their 10% and 90% points. Its count includes its share of the bonds, so a formally empty shell has one too.", "What a shell has below the lowest energy that is counted, as in the 2s bands of N, O and F, is left out, so its count can be short.", "Energies are from the valence-band top, and states are counted down to −12 eV, or −17 for In 5s. A shell may have gaps between its marks, so its centre is a mean and needn't be a level. Weight in a distant band can pull a mark far out, and the centre too.", "The U lowers the filled states of the shell that it acts on and raises the empty ones, so these figures depend on its size.", "The shares of the highest filled and the lowest empty state are means over any states that are degenerate with them. Those within 0.3 eV can differ, since a flatter band nearby can outweigh that state.", "The rest of the states lies in shells that aren't named, such as most elements' outer s, or in no orbital, as between the atoms. Most metals' empty p shells aren't projected on, so their neighbours' counts and shares take in part of that weight.", "These states are calculated without spin–orbit coupling, which would split In 5p.", "The remaining notes are on the crystal's structure and ground state.", "In our tests on oxides, the gap in r²SCAN with a U missed measured ones by 0.5 eV on average, and was about as often too wide as too narrow."], "caution": "The crystal's structure or ground state is in some doubt; see the notes after the results.", "structure": {"cell": {"a": 5.861, "c": 7.31}, "sites": [["In", "1a", 0, 0, 0], ["In", "1b", 0, 0, 0.5], ["Mo", "2d", "1/3", "2/3", 0.2462], ["O", "2d", "1/3", "2/3", 1.0111], ["O", "6i", 0.1665, 0.8335, 0.3221]], "relaxed_in": "r²SCAN+U (U = 2.7 eV on Mo)", "starting_structure": "a calculated one from the Open Quantum Materials Database"}, "values": {"filled_shells": {"In 5s": {"electrons_per_atom": 1.2, "centre_eV": -1.9, "lower_mark_eV": -6.6, "upper_mark_eV": -0.1}, "In 5p": {"electrons_per_atom": 0.5, "centre_eV": -4.21, "lower_mark_eV": -5.6, "upper_mark_eV": -2.0}, "Mo 4d": {"electrons_per_atom": 3.4, "centre_eV": -4.45, "lower_mark_eV": -5.5, "upper_mark_eV": -3.4}, "O 2p": {"electrons_per_atom": 4.8, "centre_eV": -2.84, "lower_mark_eV": -5.2, "upper_mark_eV": -1.4}}, "shares_within_0.3_eV_of_the_valence_band_top_percent": {"In 5s": 64, "O 2p": 25, "Mo 4d": 5, "In 5p": 1, "the rest": 5}, "shares_within_0.3_eV_of_the_conduction_band_bottom_percent": {"Mo 4d": 53, "O 2p": 29, "In 5p": 7, "In 5s": 5, "the rest": 7}, "shares_of_the_highest_filled_state_percent": {"In 5s": 56, "O 2p": 37, "Mo 4d": 1, "In 5p": 1, "the rest": 6}, "shares_of_the_lowest_empty_state_percent": {"Mo 4d": 50, "O 2p": 27, "In 5s": 11, "In 5p": 1, "the rest": 11}}, "ground_state": {"method": "r²SCAN+U", "program": "our DFT code", "energy_above_hull_meV_per_atom": 157, "magnetic_order": "none"}, "notes_on_the_results": {"notes": ["The remaining notes are on the crystal's structure and ground state.", "Another structure of this formula, one from Alexandria in space group Cmmm, lies 149 meV per atom below the crystal."]}, "run_times": {"this_property": ["Our DFT code, r²SCAN+U single point with density of states (12 atoms, 100 k-points, 968-point k-mesh for the density of states): 12 s on 16 vCPUs (AMD EPYC)."]}}